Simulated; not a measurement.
{"formula": "Ag6Ga3Al2", "space_group": "R-3m", "property": "relaxed structure and formation energy", "method": {"name": "r²SCAN", "program": "dft", "known_error": "On alloys and other crystals with few anions or none in our tests, it missed measured formation enthalpies by 0.05 eV per atom and volumes by 1.5% on average. Its competing phases and elements may have used any of our builds. Put on one zero, their energies agreed within 0.13 meV per atom in nine of ten, but about one magnetic run in fifty ended in another state."}, "notes": ["A learned potential took the relaxation's first steps, and DFT finished it. No distortion of lower symmetry was looked for, except any that an order of spins or orbitals brings, so the crystal may be unstable against one.", "The hull is built from a list of measured and predicted phases of these elements, in the same method. Most of those were relaxed by a learned potential and then loosely by DFT, which in a few left the potential's cell as it was.", "In our tests the cohesive energies of 22 transition metals missed by 0.4 eV per atom on average, and a compound carries its elements' errors in proportion.", "The states at the Fermi level are averaged over about 0.1 eV.", "A label such as Ag1 counts that element's sites, in the structure's order.", "The formation energy is relative to fcc Ag, α-Ga and fcc Al.", "Our list of phases has no other structure of this formula, so none was compared."], "structure": {"cell": {"a": 2.938, "c": 74.219}, "sites": [["Ag", "6c", 0, 0, 0.0915], ["Ag", "6c", 0, 0, 0.1828], ["Ag", "6c", 0, 0, 0.3638], ["Ga", "3a", 0, 0, 0], ["Ga", "6c", 0, 0, 0.2725], ["Al", "6c", 0, 0, 0.4545]], "relaxed_in": "r²SCAN", "before_relaxation": {"source": "a calculated one from the Alexandria database", "space_group": "R-3m", "cell": {"a": 2.987, "c": 74.419}, "sites": [["Ag", "6c", 0, 0, 0.0919], ["Ag", "6c", 0, 0, 0.1829], ["Ag", "6c", 0, 0, 0.3639], ["Ga", "3a", 0, 0, 0], ["Ga", "6c", 0, 0, 0.2724], ["Al", "6c", 0, 0, 0.4546]]}}, "values": {"formation_energy_eV_per_atom": 0.018, "energy_above_hull_meV_per_atom": 65, "cohesive_energy_eV_per_atom": 2.97, "band_gap_eV": 0.0, "states_at_fermi_level_per_eV_per_atom": 0.32, "unenhanced_sommerfeld_coefficient_mJ_per_K2_per_mol_of_atoms": 0.76, "density_g_per_cm3": 8.18, "volume_Å3_per_atom": 16.81, "magnetic_order": "none", "dimensions_of_bonding": 3, "is_polar": false, "nearest_neighbours_Å": {"Ag–Al": 2.76, "Ag–Ga": 2.82}, "neighbours": {"Ag1": "3 Al at 2.78 Å, 3 Ga at 2.84 Å and 6 Ag at 2.94 Å [cuboctahedron]", "Ag2": "3 Al at 2.76 Å and 9 Ag (3 at 2.93 and 6 at 2.94 Å) [cuboctahedron]", "Ag3": "6 Ga (3 at 2.82 and 3 at 2.83 Å) and 6 Ag at 2.94 Å [cuboctahedron]", "Ga1": "6 Ag at 2.83 Å and 6 Ga at 2.94 Å [cuboctahedron]", "Ga2": "6 Ag (3 at 2.82 and 3 at 2.84 Å) and 6 Ga at 2.94 Å [cuboctahedron]", "Al": "6 Ag (3 at 2.76 and 3 at 2.78 Å) and 6 Al at 2.94 Å [cuboctahedron]"}, "lowest_mixture_of_other_formulas": [{"formula": "Ag3Al", "space_group": "R3", "share_of_atoms": 0.727, "formation_energy_eV_per_atom": -0.064, "structure_is_from": "the Materials Project"}, {"formula": "Ga", "share_of_atoms": 0.273}], "energy_above_that_mixture_meV_per_atom": 65}, "notes_on_the_results": {"notes": ["No lower state came from starting with parallel spins."]}, "run_times": {"relaxation_and_ground_state": ["The learned potential PET-MAD, first guess at the structure, which DFT may not use (11 atoms): 12 s on 4 vCPUs (AMD EPYC).", "r²SCAN single point, 5 runs (11 atoms): from 5 s (196 k-points, light settings) to 23 s (625 k-points) on 4 vCPUs, summing to 66 s.", "r²SCAN relaxation (11 atoms, 256 k-points, 5 steps): 10 s on 16 vCPUs (Intel Xeon).", "r²SCAN single point with band energies (11 atoms, 361 k-points, bands at 138 k-points): 24 s on 16 vCPUs (Intel Xeon).", "Together these used 14 vCPU-minutes."]}}